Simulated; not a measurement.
{"formula": "BiInTeS2", "space_group": "P2_1/m", "property": "point defect", "of": {"defect": "F on Te's site"}, "method": {"name": "HSE06 supercell at one k-point, with the atoms held where r²SCAN+rVV10 left them after a search in PBEsol, and corrected for its size", "program": "VASP 6.6.1, with our DFT code for the band gap and the permittivities, and pydefect 0.10.1 for the correction"}, "notes": ["Charges from +1 to −1 were calculated, in a supercell of 50 atoms whose images lie 11.0 Å apart. There, at one mean-value k-point, away from Γ, VASP relaxed eleven defect structures with PBEsol, and then, with r²SCAN+rVV10, the best at each charge that the defect held. A relaxation stops, often at its first step in the second functional, once it is predicted to gain under 4 meV more in the first or 8 meV in the second, and that gain is counted. One that runs out of steps may have up to 50 meV left. The size correction (after Kumagai and Oba) uses a static permittivity of 20 to 109 by axis.", "Only the nearest neighbours are listed, so longer bonds may be left out.", "The remaining notes are on the crystal's structure and ground state.", "With spin–orbit coupling a gap in r²SCAN+rVV10 is usually too narrow, so it needn't be nearer the real one than the gap without."], "caution": "The crystal's structure or ground state is in some doubt; see the notes after the results.", "values": {"host_band_gap_eV": 1.61, "stable_charges": [1, -1], "transition_levels": [{"charges": "+1/-1", "above_valence_band_eV": 1.31, "below_conduction_band_eV": 0.3}]}, "structure": {"cell": {"a": 6.748, "b": 5.321, "c": 7.947, "beta": 96.66}, "sites": [["Bi", "2e", 0.2416, 0.25, 0.4084], ["In", "2e", 0.1172, 0.25, 0.8619], ["Te", "2e", 0.4946, 0.25, 0.7628], ["S", "2e", 0.9015, 0.25, 0.5711], ["S", "2e", 0.9453, 0.25, 0.1215]], "relaxed_in": "r²SCAN+rVV10", "starting_structure": "a calculated one from the Alexandria database"}, "ground_state": {"method": "r²SCAN+rVV10", "program": "our DFT code", "energy_above_hull_meV_per_atom": 110, "magnetic_order": "none"}, "notes_on_the_results": {"notes": ["VASP then ran HSE06 on three of the defect's structures and on the perfect cell, with the atoms held. Those are the states that were stable in r²SCAN or might become so, and the hybrid hasn't tested any other charge. The valence-band top is the perfect cell's highest level, moved by r²SCAN's step from its k-point to the true top, and the gap of 1.6 eV is HSE06's by our DFT code. These values leave out spin–orbit coupling, which narrows the ground state's gap by 0.12 eV.", "As the Fermi level rises through the gap, the defect's charge goes from +1 to −1. (+1/−1) lies 1.31 eV above the valence-band top and 0.30 eV below the conduction-band bottom. It takes more than one electron at once (negative U), and there the charge 0 lies 0.30 eV higher by a hydrogen-like estimate.", "Counting from the valence-band top, the study from r²SCAN+rVV10's energies, in the same gap, has (+1/−1) at 1.19 eV.", "At a charge of +1, it has 1 In at 2.11 Å and 1 Bi at 2.42 Å, where Te had 1 In at 2.75 Å, 1 Bi at 3.12 Å and 1 S at 3.29 Å (of which 1 S is now 4.02 Å away), and lies 1.1 Å off the site. At a charge of −1, it has 2 Bi at 2.35 to 2.42 Å, 1 In at 2.75 Å and 1 S at 3.17 Å, where Te had 1 In at 2.75 Å, 1 Bi at 3.12 Å and 1 S at 3.29 Å, and lies 1.6 Å off the site, and one In atom has moved 1.2 Å towards the defect's site.", "The remaining notes are on the crystal's structure and ground state.", "Spin–orbit coupling narrows the gap in r²SCAN+rVV10 little, if at all. In our tests on such compounds of Pb, Bi or Po, that gap was typically 20 to 30% narrower than HSE06's, which may itself be too wide."], "on_the_method": {"known_error": "Twenty donors' levels were 0.13 eV from measured ones on average, but the eight deeper than 0.1 eV were 0.3 off and the worst 1.2."}}, "run_times": {"this_property": ["Our DFT code, r²SCAN single point, 2 runs (10 atoms): 6 s (36 k-points) and 17 s (150 k-points) on 4 vCPUs (AMD EPYC).", "Our DFT code, r²SCAN single point with band energies (10 atoms, 36 k-points, bands at 97 k-points): 9 s on 16 vCPUs (AMD EPYC).", "Our DFT code, r²SCAN single point with band energies, 4 runs (10 atoms): from 9 s (36 k-points, bands at 10 k-points) to 22 s (36 k-points, bands at 67 k-points) on 4 vCPUs, summing to 55 s.", "Our DFT code, HSE06 single point with band energies (10 atoms, 75 k-points, bands at 9 k-points): 6.4 min on 16 vCPUs (AMD EPYC).", "Our DFT code, r²SCAN DFPT Γ-point phonons, permittivity and Born charges with their ground state (10 atoms, 60 k-points, 280-point k-mesh for the density and further k-points of its own for the field's response): 98 s on 16 vCPUs (AMD EPYC).", "Our DFT code, r²SCAN DFPT Γ-point phonons with their ground state (10 atoms, 210 k-points): 56 s on 16 vCPUs (AMD EPYC).", "pydefect, finite-size charge corrections, 12 runs: 2 to 4 s each on 4 vCPUs (AMD EPYC), summing to 32 s.", "Its runs, timed or not, include those on the perfect crystal, and the semilocal search for the defect's structures."]}}